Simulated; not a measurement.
{"formula": "NdCrS3", "space_group": "Pnma", "property": "altermagnetism and spin splitting", "method": {"name": "r²SCAN", "program": "our DFT code", "known_error": "Its classing of a given order agreed with a second analysis for all 137 antiferromagnets in our tests, so it is as sure as the calculated order and structure."}, "notes": ["In the calculated order, spins are opposed in all of the Cr–Cr pairs at 3.34 Å and in none at 3.78 Å. The real crystal's pattern can be another.", "The class leaves out the moments of the 4f electrons that are held in the core, and so holds only while those have no order of their own.", "The remaining notes are on the crystal's structure and ground state.", "The measured crystal that matches it was made under high pressure, and may be only metastable at normal pressure.", "Nd is calculated as trivalent, with its 4f electrons held in the core, so their moment and levels are left out. Its PAW file is pslibrary's, regenerated with an added f projector that was set by agreement with VASP.", "r²SCAN can choose the wrong magnetic order, or give one to a crystal that really has none."], "caution": "The crystal's structure or ground state is in some doubt; see the notes after the results.", "structure": {"cell": {"a": 7.729, "b": 3.777, "c": 13.154}, "sites": [["Nd", "4c", 0.0907, 0.25, 0.171], ["Cr", "4c", 0.3452, 0.25, 0.9484], ["S", "4c", 0.1955, 0.25, 0.7899], ["S", "4c", 0.3374, 0.25, 0.5047], ["S", "4c", 0.4831, 0.25, 0.1097]], "relaxed_in": "r²SCAN", "starting_structure": "a measured one from the Crystallography Open Database"}, "values": {"is_altermagnet_without_4f_moments": false, "largest_spin_moment_within_a_sphere_without_4f_moments_μB": 2.71, "best_other_order_less_best_altermagnet_meV_per_magnetic_atom": -4.0}, "ground_state": {"method": "r²SCAN", "program": "our DFT code", "energy_above_hull_meV_per_atom": 0, "magnetic_order_without_4f_moments": "antiferromagnetic"}, "notes_on_the_results": {"notes": ["It isn't an altermagnet, since an inversion takes one spin's atoms to the other's, which makes the two spins' bands the same at every k-point. Of the orders that were searched, the best altermagnet lies 4 meV per Cr higher. That compares the best order of each sort on the structure and k-points of the search's rougher runs, and so leaves out what each gains by relaxing.", "The remaining notes are on the crystal's structure and ground state.", "Against the structure on which the magnetic orders were first compared, the lowest one's relaxation strains the crystal by up to 1.1% and shifts atoms by up to 0.05 Å.", "Without a U, the gap in r²SCAN of a compound with moments on an open d shell can be several times too narrow."]}}